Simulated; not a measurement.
{"formula": "Rh2NiAl", "space_group": "P4/mmm", "property": "Bader charges", "method": {"name": "r²SCAN, with Bader's analysis of the density", "program": "our DFT code", "known_error": "In our tests on over 100 crystals, our DFT code's and VASP's mean charges of an element differed by 0.01 e in the median, and by about 0.3 e at most, in perchlorates, where our DFT code's match a calculation with all the electrons."}, "notes": ["A Bader charge is not an oxidation state: in a salt it's usually smaller, and in an alloy it also counts how the atoms share the space.", "Our own script averages the atoms' charges, and gives any maximum of the density on a bond between two like atoms of a non-metal or metalloid to those atoms.", "Electrons between the atoms, as in an electride, count as an atom's unless the density has a maximum there.", "The remaining notes are on the crystal's structure and ground state.", "r²SCAN can give a metal moments that are too large, or that the real one lacks, and can choose the wrong order."], "structure": {"cell": {"a": 4.143, "c": 2.977}, "sites": [["Rh", "2e", 0, 0.5, 0.5], ["Ni", "1a", 0, 0, 0], ["Al", "1c", 0.5, 0.5, 0]], "relaxed_in": "r²SCAN", "starting_structure": "a calculated one from the Open Quantum Materials Database"}, "values": {"mean_charges_e": {"Rh": -1.14, "Ni": 0.22, "Al": 2.07}, "mean_basin_volumes_Å3": {"Rh": 17.9, "Ni": 10.3, "Al": 5.0}}, "ground_state": {"method": "r²SCAN", "program": "our DFT code", "energy_above_hull_meV_per_atom": 24, "magnetic_order": "antiferromagnetic"}, "run_times": {"this_property": ["Our DFT code, r²SCAN single point with Bader charges (8 atoms, 2,016 k-points, spin-polarised): 35 s on 16 vCPUs (AMD EPYC)."]}}